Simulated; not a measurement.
{"formula": "Rh2PtCu", "space_group": "I-4m2", "property": "relaxed structure and formation energy", "method": {"name": "r²SCAN", "program": "dft", "known_error": "On alloys and other crystals with few anions or none in our tests, it missed measured formation enthalpies by 0.05 eV per atom and volumes by 1.5% on average. Its competing phases and elements may have used any of our builds. Put on one zero, their energies agreed within 0.13 meV per atom in nine of ten, but about one magnetic run in fifty ended in another state."}, "notes": ["A learned potential took the relaxation's first steps, and DFT finished it. No distortion of lower symmetry was looked for, except any that an order of spins or orbitals brings, so the crystal may be unstable against one.", "The values with spin–orbit coupling rest on a further run, with no atom moved. All the others leave it out.", "The hull is built from a list of measured and predicted phases of these elements, in the same method. Most of those were relaxed by a learned potential and then loosely by DFT, which in a few left the potential's cell as it was.", "In our tests the cohesive energies of 22 transition metals missed by 0.4 eV per atom on average, and a compound carries its elements' errors in proportion.", "The states at the Fermi level are averaged over about 0.1 eV.", "A label such as Rh1 counts that element's sites, in the structure's order.", "The formation energy is relative to fcc Rh, fcc Pt and fcc Cu.", "Our list of phases has no other structure of this formula, so none was compared."], "values": {"formation_energy_eV_per_atom": -0.053, "energy_above_hull_meV_per_atom": 39, "cohesive_energy_eV_per_atom": 5.17, "band_gap_eV": 0.0, "states_at_fermi_level_per_eV_per_atom": 0.75, "unenhanced_sommerfeld_coefficient_mJ_per_K2_per_mol_of_atoms": 1.76, "density_g_per_cm3": 14.16, "volume_Å3_per_atom": 13.62, "magnetic_order": "none", "formation_energy_with_spin_orbit_eV_per_atom": -0.053, "band_gap_with_spin_orbit_eV": 0.0, "states_at_fermi_level_with_spin_orbit_per_eV_per_atom": 0.74, "dimensions_of_bonding": 3, "is_polar": false, "nearest_neighbours_Å": {"Rh–Cu": 2.68, "Rh–Pt": 2.68, "Rh–Rh": 2.68}, "neighbours": {"Rh1": "4 Rh at 2.68 Å, 4 Cu at 2.68 Å and 4 Pt at 2.69 Å [cuboctahedron]", "Rh2": "4 Rh at 2.68 Å, 4 Pt at 2.68 Å and 4 Cu at 2.69 Å [cuboctahedron]", "Pt": "8 Rh (4 at 2.68 and 4 at 2.69 Å) and 4 Cu at 2.68 Å [cuboctahedron]", "Cu": "8 Rh (4 at 2.68 and 4 at 2.69 Å) and 4 Pt at 2.68 Å [cuboctahedron]"}, "shortest_distances_of_other_pairs_Å": {"Pt–Pt": 3.8, "Cu–Cu": 3.8}, "lowest_mixture_of_other_formulas": [{"formula": "PtCu", "space_group": "R-3m", "share_of_atoms": 0.5, "formation_energy_eV_per_atom": -0.184, "structure_is_from": "the Materials Project"}, {"formula": "Rh", "share_of_atoms": 0.5}], "energy_above_that_mixture_meV_per_atom": 39}, "structure": {"cell": {"a": 3.803, "c": 7.533}, "sites": [["Rh", "2a", 0, 0, 0], ["Rh", "2c", 0, 0.5, 0.25], ["Pt", "2b", 0, 0, 0.5], ["Cu", "2d", 0, 0.5, 0.75]], "relaxed_in": "r²SCAN", "before_relaxation": {"source": "a calculated one from the Alexandria database", "space_group": "I-4m2", "cell": {"a": 3.843, "c": 7.637}, "sites": [["Rh", "2a", 0, 0, 0], ["Rh", "2c", 0, 0.5, 0.25], ["Pt", "2b", 0, 0, 0.5], ["Cu", "2d", 0, 0.5, 0.75]]}}, "notes_on_the_results": {"notes": ["No lower state came from starting with parallel or opposed spins."]}, "run_times": {"relaxation_and_ground_state": ["The learned potential PET-MAD, first guess at the structure, which DFT may not use (4 atoms): 12 s on 4 vCPUs (AMD EPYC).", "r²SCAN single point, 10 runs: from 6 s (4 atoms, 600 k-points, light settings) to 42 s (8 atoms, 300 k-points, spin-polarised, light settings) on 4 vCPUs, summing to 3.2 min.", "r²SCAN relaxation (4 atoms, 800 k-points, 4 steps): 14 s on 4 vCPUs (Intel Xeon).", "r²SCAN relaxation (4 atoms, 3,888 k-points, 5 steps): 9 s on 16 vCPUs (AMD EPYC).", "r²SCAN single point with band energies (4 atoms, 800 k-points, bands at 301 k-points): 20 s on 4 vCPUs (Intel Xeon).", "r²SCAN single point with density of states (4 atoms, 15×15×15 k-mesh): 24 s on 4 vCPUs (AMD EPYC).", "r²SCAN+SOC single point with density of states (4 atoms, 15×15×15 k-mesh): 24 s on 16 vCPUs (AMD EPYC).", "Together these used 26 vCPU-minutes."]}}